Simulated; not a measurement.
{"formula": "Tl2NiCl2F2", "space_group": "C2/m", "property": "band gap", "method": {"name": "HSE06, without phonons or spin–orbit coupling, but for the values that name the coupling", "program": "dft", "known_error": "In our tests on 44 magnetic insulators of 3d metals, HSE06 missed the measured gap, mostly an edge of absorption, by 0.7 eV on average, and was usually too wide."}, "notes": ["Whether the gap is direct is judged in the zone of the magnetic cell, which is twice as large as the crystal's primitive cell and folds its bands.", "Excitations within a partly filled d shell can absorb light far below this gap.", "That is with the moments along c, and is only an estimate, since a magnet's band edges may be other states in the two methods.", "The remaining notes are on the crystal's structure and ground state.", "r²SCAN+U+rVV10 can choose the wrong magnetic order, or give one to a crystal that really has none."], "structure": {"cell": {"a": 12.323, "b": 3.6, "c": 7.629, "beta": 120.38}, "sites": [["Tl", "4i", 0.1725, 0, 0.7125], ["Ni", "2a", 0, 0, 0], ["Cl", "4i", 0.4467, 0, 0.7515], ["F", "4i", 0.1738, 0, 0.0534]], "relaxed_in": "r²SCAN+U+rVV10 (U = 2.4 eV on Ni)", "starting_structure": "a calculated one from the Alexandria database"}, "values": {"band_gap_eV": 4.05, "gap_type": "indirect", "least_direct_gap_eV": 4.13, "band_gap_with_spin_orbit_eV": 4.03, "sizes_of_the_largest_moments_within_atomic_spheres_μB": {"Ni": 1.68}}, "ground_state": {"method": "r²SCAN+U+rVV10", "program": "dft", "energy_above_hull_meV_per_atom": 45, "band_gap_eV": 3.21, "band_gap_with_spin_orbit_eV": 3.19, "magnetic_order": "antiferromagnetic"}, "notes_on_the_results": {"notes": ["The gap with spin–orbit coupling is HSE06's, less the 0.02 eV that the coupling takes from the gap in r²SCAN+U+rVV10 on this structure."]}, "run_times": {"this_property": ["HSE06 single point with band energies (14 atoms, 25 k-points, bands at 10 k-points, spin-polarised): 26 s on 16 vCPUs (AMD EPYC)."]}}